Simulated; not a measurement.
{"formula": "BaIrP", "space_group": "P2_13", "property": "relaxed structure and formation energy", "method": {"name": "r²SCAN", "program": "our DFT code", "known_error": "On compounds other than oxides and halides in our tests, it missed measured formation enthalpies by 0.06 eV per atom and volumes by 1.6% on average. Its competing phases and elements may have used any of our builds. Put on one zero, their energies agreed within 0.13 meV per atom in nine of ten, but about one magnetic run in fifty ended in another state."}, "notes": ["A learned potential took the relaxation's first steps, and DFT finished it. No distortion of lower symmetry was looked for, except any that an order of spins or orbitals brings, so the crystal may be unstable against one.", "The values with spin–orbit coupling rest on a further run, with no atom moved. All the others leave it out. In our tests on six compounds, our DFT code and VASP differed by 0.01 eV per atom on average in the coupling's effect on the formation energy.", "The hull is built from a list of measured and predicted phases of these elements, in the same method. Most of those were relaxed by a learned potential and then loosely by DFT, which in a few left the potential's cell as it was.", "In our tests the cohesive energies of 22 transition metals missed by 0.4 eV per atom on average, and a compound carries its elements' errors in proportion.", "The states at the Fermi level are averaged over about 0.1 eV.", "The formation energy is relative to bcc Ba, fcc Ir and black P (measured enthalpies usually start from red P or else from white P, which lies higher).", "A real form can lie above another if it is made at high pressure or temperature. DFT can also misrank two forms, as r²SCAN puts rutile above anatase, and hcp Co above bcc."], "structure": {"cell": {"a": 6.501}, "sites": [["Ba", "4a", 0.1203, 0.1203, 0.1203], ["Ir", "4a", 0.8475, 0.8475, 0.8475], ["P", "4a", 0.4029, 0.4029, 0.4029]], "relaxed_in": "r²SCAN", "before_relaxation": {"source": "a calculated one from the Materials Project", "space_group": "P2_13", "cell": {"a": 6.522}, "sites": [["Ba", "4a", 0.1221, 0.1221, 0.1221], ["Ir", "4a", 0.8469, 0.8469, 0.8469], ["P", "4a", 0.4035, 0.4035, 0.4035]]}}, "values": {"formation_energy_eV_per_atom": -1.09, "energy_above_hull_meV_per_atom": 19, "cohesive_energy_eV_per_atom": 5.27, "band_gap_eV": 0.0, "states_at_fermi_level_per_eV_per_atom": 0.28, "unenhanced_sommerfeld_coefficient_mJ_per_K2_per_mol_of_atoms": 0.67, "density_g_per_cm3": 8.72, "volume_Å3_per_atom": 22.89, "magnetic_order": "none", "formation_energy_with_spin_orbit_eV_per_atom": -1.073, "band_gap_with_spin_orbit_eV": 0.0, "states_at_fermi_level_with_spin_orbit_per_eV_per_atom": 0.28, "dimensions_of_bonding": 3, "is_polar": false, "nearest_neighbours_Å": {"Ir–P": 2.33, "Ba–Ir": 3.07}, "neighbours": {"Ba": "7 Ir (1 at 3.07, 3 at 3.39 and 3 at 3.77 Å), 7 P (1 at 3.18, 3 at 3.41 and 3 at 3.69 Å) and 6 Ba at 3.98 Å", "Ir": "3 P at 2.33 Å and 4 Ba (1 at 3.07 and 3 at 3.39 Å) [IrP₃ trigonal plane]", "P": "3 Ir at 2.33 Å and 4 Ba (1 at 3.18 and 3 at 3.41 Å)"}, "lowest_mixture_of_other_formulas": [{"formula": "BaIr2P2", "space_group": "C2/c", "share_of_atoms": 0.556, "formation_energy_eV_per_atom": -1.009, "structure_is_from": "Alexandria"}, {"formula": "Ba3P2", "space_group": "I-42d", "share_of_atoms": 0.278, "formation_energy_eV_per_atom": -1.243, "structure_is_from": "the Materials Project"}, {"formula": "BaIr2", "space_group": "P4_332", "share_of_atoms": 0.167, "formation_energy_eV_per_atom": -0.362, "structure_is_by_analogy": true}], "energy_above_that_mixture_meV_per_atom": -124}, "notes_on_the_results": {"notes": ["Through its 7 P, Ba shares faces with 6 Ba and 1 Ir, edges with 6 Ba and 6 Ir, and corners with 12 Ba and 6 Ir. Through its 3 P, Ir shares a face with 1 Ba, edges with 6 Ba, and corners with 6 Ba and 6 Ir (Ir–P–Ir 119°).", "The crystal lies 19 meV per atom above another structure of this formula, one built by analogy with a form of BaPdP, in space group Cmce. That structure has a formation energy of −1.109 eV per atom and 24.8 Å³ per atom, and is listed with 12 atoms in its primitive cell. On its own mesh of k-points, that structure's gap is zero in r²SCAN.", "The BaIr₂P₂ in the mixture lies 28 meV per atom below a measured form, which is in space group I4/mmm (COD 1531850).", "The relaxed crystal is itself among the listed phases, one from the Materials Project, and the Materials Project or the COD lists a sample in its space group.", "No lower state came from starting with parallel spins.", "It has no gap, as the valence and conduction bands overlap, by at least 0.62 eV.", "With spin–orbit coupling it has no gap, as the valence and conduction bands overlap by at least 0.67 eV. Without it there is none, as they overlap by at least 0.62 eV. The two overlaps come from different k-points, so a change in them needn't all be the coupling's."]}, "run_times": {"relaxation_and_ground_state": ["Our DFT code, r²SCAN single point, 5 runs (12 atoms): from 8 s (32 k-points, spin-polarised) to 22 s (432 k-points) on 4 vCPUs (AMD EPYC), summing to 74 s.", "Our DFT code, r²SCAN relaxation (12 atoms, 128 k-points, 5 steps): 21 s on 4 vCPUs (AMD EPYC).", "Our DFT code, r²SCAN single point with band energies, 2 runs (12 atoms, 250 k-points): 14 s (bands at 58 k-points) and 20 s (bands at 164 k-points) on 16 vCPUs (AMD EPYC).", "Our DFT code, r²SCAN single point with band energies, 2 runs (12 atoms, 250 k-points): 20 s (bands at 10 k-points) and 23 s (bands at 24 k-points) on 4 vCPUs (AMD EPYC).", "Our DFT code, r²SCAN single point with density of states (12 atoms, 5×5×5 k-mesh, 10×10×10 k-mesh for the density of states): 12 s on 16 vCPUs (AMD EPYC).", "Our DFT code, r²SCAN+SOC single point with density of states (12 atoms, 5×5×5 k-mesh, 10×10×10 k-mesh for the density of states): 48 s on 16 vCPUs (AMD EPYC).", "Our DFT code, r²SCAN+SOC single point with band energies, 2 runs (12 atoms, 5×5×5 k-mesh, bands at 11 k-points): 17 to 20 s each on 16 vCPUs (AMD EPYC).", "Together these used 44 vCPU-minutes."]}}